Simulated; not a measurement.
{"fragment": "Rh(cyclo[C(CHCH3)CHCHCHCH])", "formula": "RhC7H8", "covered_by": "I*, 3 in the cell, or 3.0 a nm²", "face": "Rh(111)", "about": "Part of a network of reactions for the thermal atomic layer deposition of Rh on itself. The slab was cut from the crystal at rev-vdW-DF2's lattice (a = 3.811 Å), and is 6.6 Å thick, with its lowest 50% of atoms held. In rev-vdW-DF2's tests of this slab with Cl, CO and an adatom, a finer k-mesh than the energies' moved an energy of adsorption by up to 0.01 eV (0.6%), a wider cell (where the site was the same) by 0.04 eV (2.1%), and more held layers by 0.06 eV (3.0%), where the percentages are of those energies' mean size. The clean slab has no moment in rev-vdW-DF2, but r²SCAN+rVV10 has a magnetic state that is 3 meV an atom lower, which isn't used.", "method": "Plane-wave PAW DFT in our DFT code. rev-vdW-DF2 made the structures and vibrations, from starts that learned potentials proposed, and r²SCAN+rVV10, optB88-vdW and RPBE are single points on those structures. optB88-vdW is close kin to rev-vdW-DF2, so their agreement shows little. RPBE has no dispersion, so it binds large fragments too weakly, to the slab and to each other. A star marks what is adsorbed. Energies are electronic, with no zero-point energy unless they say so. PET-MAD ran with D3 dispersion. The slab is Rh64, with its lowest 32 atoms held, in a cell of 1.01 nm² by 25 Å, with a dipole correction. Its k-mesh is 2×2 shifted for structures and 3×3 shifted for energies, which are extrapolated from a Gaussian smearing of 0.2 eV. Each energy had a search for lower electronic states. rev-vdW-DF2's also tested for a magnet, and the other methods have spin only where it found one. In a bond or a structure the slab's atoms are marked (s) and the layer's (l), and z is from the slab's highest atom under the layer alone. Atoms count as bonded within 1.22 times the sum of their covalent radii plus 0.1 Å, and hollows of different stacking aren't told apart. Wavenumbers are with the slab held still, so by the reduced mass the stretch of a bond to one of its atoms is too low, by up to about half where that atom is much the lighter. The layer is held still too, so the stretch of a heavy atom's bond to one of its light atoms can be several times too low. The layer's copies are spectators, and whatever the equation names is added to them. Every structure has that same count, which stay whole on the slab but are arranged anew, and its energy is taken against the layer alone, as its own search arranged it, which needn't be the lowest way. What is added can squeeze the spectators into the rest of a small cell, which can cost more than on a wide face at this coverage. Only a metal atom that is added, bare or in a complex, may bond to spectators, and not if one of its ligands is their like. Any other bond to one counts as another species, and so as another step. Whether such a layer would form, or last at a process's temperature, isn't tested here.", "the_layer_alone_in_rev-vdW-DF2": {"copies_by_their_bonds": {"I to 3 Rh": 3}}, "known_errors": ["Against 9 binding energies of H, O and small molecules on Ru, Rh and Ir, derived from measurements, the mean absolute error was 0.33 eV (29% of the mean size) in rev-vdW-DF2, 0.49 (43%) in r²SCAN+rVV10, 0.33 (29%) in optB88-vdW and 0.29 (25%) in RPBE. In rev-vdW-DF2, all of them were too strong. RPBE's error is mostly that of NH₃ and two alkanes, which it binds too weakly or not at all. In rev-vdW-DF2, 7 differences between them of over 0.2 eV (0.61 on average) were 25% off, and 100% had the right sign. So rev-vdW-DF2 missed our pass mark (0.2 eV and 25%, with differences under 50% off and 85% right in sign). Trends between faces are barely tested. No measured case had a halogen, a precursor or a large ligand, or was on Mo or a compound.", "In all 26 whole reactions that were checked against tabulated enthalpies (of metal halides, carbonyls and RuO₄), all four methods put the way from the gaseous precursor to the film too far uphill, by a mean 1.6 to 1.9 eV a molecule (47% to 57% of the mean size). Their spread doesn't show this error, and how it's shared among the steps is unknown.", "That check is of clean faces. Among spectators only two values were checked, water's binding among O on Ru and CO's barrier to burning among O on Rh (with 0.44 of a layer, against the measured 0.5), and the mean absolute error was 0.18 eV (20% of the mean size) in rev-vdW-DF2, 0.33 (37%) in r²SCAN+rVV10, 0.18 (21%) in optB88-vdW and 0.27 (30%) in RPBE. These are too few for a pass.", "A lower arrangement may exist. A fragment that is no step's reactant has seldom had such a start.", "Of 161 random states and tops on covered faces, a search twice as long from another seed found one lower by over 0.1 eV for 29 (18%), by 1.12 eV at most, and only a higher one for 25. It found one for 1 of the 2 that had none.", "In 14 random cases with no spin in the narrower cells, VASP's r²SCAN+rVV10 gave the saddles' heights over their two ends within 0.008 eV of this program's on average (1.0% of their mean size), and 0.04 eV at worst."], "search": "The learned potential PET-MAD relaxed 72 starts, and then 32 changes to the lowest. Some were set aside, as it broke up (2 starts). Another learned potential relaxed the lowest again. DFT relaxed 5 of the proposed structures.", "reaction": "Rh(solid) + 7 CH4(g) → Rh(cyclo[C(CHCH3)CHCHCHCH])* + 10 H2(g)", "its_energy_eV": {"covered": {"rev-vdW-DF2": 6.4, "r²SCAN+rVV10": 7.05, "optB88-vdW": 6.35, "RPBE": 9.0, "range": "2.65 eV, 37% of their mean size (0.70 eV without RPBE)", "signs": "agree"}, "clean": {"rev-vdW-DF2": 6.2, "r²SCAN+rVV10": 6.78, "optB88-vdW": 6.26, "RPBE": 8.73}}, "rise_from_the_clean_face_eV": {"rev-vdW-DF2": 0.2, "r²SCAN+rVV10": 0.27, "optB88-vdW": 0.09, "RPBE": 0.28, "range": "0.19 eV, 90% of their mean size (0.18 eV without RPBE)", "signs": "agree"}, "in_rev-vdW-DF2": {"bonded": "Rh to 4 Rh; C to 1 Rh (×4); Rh to a spectator's I", "bonded_on_the_clean_face": "Rh to 3 Rh; C to 1 Rh (×5)", "bonds_to_the_slab_Å": {"Rh1–Rh(s)": [2.46, 2.49, 2.91, 2.95], "C9–Rh(s)": [2.2], "C11–Rh(s)": [2.19], "C13–Rh(s)": [2.11], "C15–Rh(s)": [2.15]}, "own_bonds_Å": {"Rh1–C6": 2.08, "C2–C6": 1.51, "Rh1–C8": 2.24, "C6–C8": 1.44, "C8–C9": 1.49, "C9–C11": 1.43, "C11–C13": 1.48, "C8–C15": 1.48, "C13–C15": 1.48}, "bader_charge_e": -0.12, "bader_charges_e": {"Rh1": 0.13, "C2": 0.03, "C6": -0.08, "C8": -0.07, "C9": -0.07, "C11": -0.09, "C13": -0.09, "C15": -0.09}, "work_function_eV": {"the_layer_alone": 4.59, "with_it": 4.09}, "wavenumbers_cm-1": "75 83 125 130 143 164 192 202 230 285 367 392 446 450 578 588 632 740 782 797 820 831 890 900 932 946 981 1016 1032 1042 1151 1190 1239 1254 1312 1333 1354 1390 1434 1437 2903 2966 2979 3003 3018 3047 3049 3085", "to_the_nearest_spectators_Å": ["Rh1–I(l) 2.68", "H10–I(l) 3.16", "H3–I(l) 3.21"], "structure_Å": "Rh1 0.00 0.00 1.93; C2 0.88 -1.43 4.47; H3 1.70 -1.79 3.83; H4 0.66 -2.23 5.20; H5 1.25 -0.56 5.03; C6 -0.35 -1.07 3.68; H7 -1.11 -0.51 4.23; C8 -0.88 -1.94 2.65; C9 -2.33 -2.09 2.36; H10 -3.06 -1.40 2.77; C11 -2.59 -3.48 2.13; H12 -3.53 -3.96 2.40; C13 -1.31 -4.21 2.04; H14 -1.20 -5.19 2.54; C15 -0.24 -3.19 2.19; H16 0.72 -3.50 2.61; Rh(s) 1.45 -0.14 -0.09; Rh(s) 0.00 2.21 0.05; Rh(s) 0.04 -2.40 0.22; Rh(s) -1.40 -0.11 -0.09; Rh(s) -2.70 -2.42 0.21; Rh(s) -1.31 -4.73 0.00; I(l) 1.34 2.27 2.40; I(l) -4.06 1.54 2.18; I(l) 4.05 -3.21 2.18"}, "run_times": ["a search for a fragment's layers with the learned potential PET-MAD (74 atoms): 710 s on 16 vCPUs (AMD EPYC).", "anneals by molecular dynamics, and relaxations with a learned potential, and not DFT (67 atoms): 91 s on one shared H100.", "relaxations with a learned potential, and not DFT, 2 runs (67 to 83 atoms): 1 s each on one shared H100.", "rev-vdW-DF2 relaxation of a slab in our DFT code, 10 runs (67 to 83 atoms): 32 to 833 s each on 16 vCPUs (AMD EPYC, Intel Xeon).", "rev-vdW-DF2 single point on a slab in our DFT code, with a search for lower electronic states, 4 runs (67 to 83 atoms): 77 to 751 s each on 16 vCPUs (AMD EPYC, Intel Xeon).", "a search for a fragment's poses with the learned potential PET-MAD (80 atoms): 722 s on 16 vCPUs (AMD EPYC).", "a search for a fragment's poses among spectators with the learned potential PET-MAD (83 atoms): 831 s on 16 vCPUs (Intel Xeon).", "r²SCAN+rVV10 single point on a slab in our DFT code, with a search for lower electronic states, 2 runs (67 to 83 atoms): 147 to 422 s each on 16 vCPUs (AMD EPYC, Intel Xeon).", "optB88-vdW single point on a slab in our DFT code, with a search for lower electronic states, 2 runs (67 to 83 atoms): 42 to 187 s each on 16 vCPUs (AMD EPYC, Intel Xeon).", "RPBE single point on a slab in our DFT code, with a search for lower electronic states, 2 runs (67 to 83 atoms): 52 to 85 s each on 16 vCPUs (AMD EPYC, Intel Xeon).", "rev-vdW-DF2 force constants of an adsorbate by finite differences in our DFT code, 3 runs (83 atoms): 467 to 696 s each on 16 vCPUs (AMD EPYC)."]}